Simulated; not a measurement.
{"formula": "Ag2ZrSn", "space_group": "P4/mmm", "property": "plasma frequency and Fermi velocity", "method": {"name": "r²SCAN", "program": "The DFT code and BoltzTraP2 26.3.1", "known_error": "In our tests on 28 metals, its plasma frequencies missed the measured ones by 13% in the median and were mostly too high, most of all in the magnets Fe and FeSn, at 1.7 and 2.6 times the measured."}, "notes": ["BoltzTraP2 interpolated the bands from 588 irreducible k-points. The sums over the Fermi surface are at 300 K, without spin–orbit coupling. The plasma frequency is Drude's, unscreened. All electrons are taken to have one mean free path λ, which isn't calculated. Correlations that make electrons heavier are left out."], "values": {"plasma_frequency_eV": 3.98, "rms_fermi_velocity_1e5_m_per_s": 5.65, "resistivity_times_mean_free_path_1e-16_ohm_m2": 18.7, "lowest_plasma_frequency_eV": 2.78, "highest_plasma_frequency_eV": 4.46, "resistivity_times_mean_free_path_along_best_axis_1e-16_ohm_m2": 15.1, "resistivity_times_mean_free_path_along_worst_axis_1e-16_ohm_m2": 35.5}, "structure": {"cell": {"a": 4.147, "c": 4.659}, "sites": [["Ag", "2e", 0, 0.5, 0.5], ["Zr", "1a", 0, 0, 0], ["Sn", "1c", 0.5, 0.5, 0]], "relaxed_in": "r²SCAN", "starting_structure": "a calculated one from the Alexandria database"}, "ground_state": {"method": "r²SCAN", "program": "dft", "energy_above_hull_meV_per_atom": 98, "magnetic_order": "none"}, "notes_on_the_results": {"notes": ["The plasma frequency is 4.46 eV in the ab plane and 2.78 along c, with a root mean square of 3.98. On their own k-mesh, these sums have 0.38 states per eV and atom at the Fermi level.", "The resistivity times λ is 15.1 × 10⁻¹⁶ Ω m² in the ab plane and 35.5 along c, with a harmonic mean of 18.7."]}, "run_times": {"this_property": ["r²SCAN single point with band energies, 5 runs (4 atoms, 588 k-points): from 7 s (bands at 100 k-points) to 14 s (bands at 588 k-points) on 4 vCPUs (AMD EPYC), summing to 54 s.", "BoltzTraP2, band interpolation and Boltzmann transport, 3 runs (4 atoms, 5 bands): from 8 s (100 irreducible k-points) to 8 s (588 irreducible k-points) on 4 vCPUs (AMD EPYC), summing to 24 s.", "Together these used 5.2 vCPU-minutes."]}}